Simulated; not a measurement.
{"formula": "CaPt4Sb2", "space_group": "P4_2/mnm", "property": "Mössbauer parameters", "of": {"nucleus": "121Sb"}, "method": {"name": "r²SCAN", "program": "dft", "known_error": "In our tests its isomer shifts missed 16 measured ones by 0.5 mm/s on average, and its quadrupole couplings missed 83 measured ones of various elements, three of them Sb's, by 10% in the median."}, "notes": ["The parameters are for atoms at rest. Velocities are for the γ ray of 37.13 keV. The coupling is eQVzz, for the ground level's tabulated quadrupole moment Q of −543 mb (Stone, IAEA, INDC(NDS)-0833, 2021).", "The isomer shift is against InSb, from the density at the nucleus by a straight line that is fitted to the measured shifts of 16 sites. In our tests that line put InSb itself at +0.47 mm/s, and not at zero. How well it ranks similar crystals hasn't been tested.", "Spin–orbit coupling is left out, which can move the gradients at and beside Pt and Sb. In our tests it moved some heavy elements' by next to nothing, and Bi's in Bi₂Se₃ by over half."], "structure": {"cell": {"a": 8.133, "c": 4.155}, "sites": [["Ca", "2a", 0, 0, 0], ["Pt", "8i", 0.1635, 0.5822, 0], ["Sb", "4f", 0.2787, 0.2787, 0]], "relaxed_in": "r²SCAN", "starting_structure": "a guess, made by putting other elements into a known structure and scaling its cell"}, "values": {"sites": {"Sb": {"isomer_shift_mm_per_s": 2.16, "quadrupole_coupling_mm_per_s": -1.67, "Vzz_1e21_V_per_m2": 3.82, "asymmetry": 0.22, "Vzz_axis": "at right angles to c"}}}, "ground_state": {"method": "r²SCAN", "program": "dft", "energy_above_hull_meV_per_atom": 130, "magnetic_order": "none"}, "notes_on_the_results": {"notes": ["By Löwdin's projections, Sb's valence shell holds 1.55 s and 3.50 p electrons, of which the p orbital along the axis of Vzz holds 1.12 electrons, and the two across it 1.19 each on average. These counts move charge from anions to cations, so they compare only between sites with like neighbours, and to about 0.03 electron. In our tests an imbalance of under 0.2 electron followed the gradient poorly. In a few test crystals an s electron was worth about −19 mm/s of shift, and a p electron +1."]}, "run_times": {"this_property": ["r²SCAN single point with electric field gradients (14 atoms, 704 k-points): 22 s on 16 vCPUs (Intel Xeon).", "r²SCAN single point with electric field gradients (14 atoms, 350 k-points): 63 s on 4 vCPUs (Intel Xeon).", "r²SCAN single point (14 atoms, 350 k-points): 1.8 min on 4 vCPUs (Intel Xeon).", "Together these used 17 vCPU-minutes."]}}